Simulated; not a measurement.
{"formula": "LaRuSn3", "space_group": "Pm-3n", "property": "Mössbauer parameters", "of": {"nucleus": "119Sn"}, "method": {"name": "r²SCAN", "program": "dft", "known_error": "In our tests its isomer shifts missed 27 measured ones by 0.12 mm/s on average, and its splittings were typically a quarter off, and too large for tin(II)."}, "notes": ["The parameters are for atoms at rest. Velocities are for the γ ray of 23.87 keV. The splitting has the sign of eQVzz, for the excited level's tabulated quadrupole moment Q of −132 mb (Stone, IAEA, INDC(NDS)-0833, 2021).", "The isomer shift is against CaSnO₃ or SnO₂, from the density at the nucleus by a straight line that is fitted to the measured shifts of 27 sites. How well it ranks similar crystals hasn't been tested.", "Spin–orbit coupling is left out, which can move the gradients at and beside Sn. In our tests it moved some heavy elements' by next to nothing, and Bi's in Bi₂Se₃ by over half.", "Where the asymmetry is near 1, the signs and Vzz's axis say little."], "values": {"sites": {"Sn": {"isomer_shift_mm_per_s": 1.99, "quadrupole_splitting_mm_per_s": -1.73, "Vzz_1e21_V_per_m2": 18.4, "asymmetry": 0.91, "Vzz_axis": "at 90° to its shortest bond (to Ru)"}}}, "structure": {"cell": {"a": 9.822}, "sites": [["La", "2a", 0, 0, 0], ["La", "6c", 0.25, 0, 0.5], ["Ru", "8e", 0.25, 0.25, 0.25], ["Sn", "24k", 0, 0.1582, 0.3162]], "relaxed_in": "r²SCAN", "starting_structure": "a measured one from the Crystallography Open Database"}, "ground_state": {"method": "r²SCAN", "program": "dft", "energy_above_hull_meV_per_atom": 0, "magnetic_order": "none"}, "notes_on_the_results": {"notes": ["By Löwdin's projections, Sn's valence shell holds 1.39 s and 2.63 p electrons, of which the p orbital along the axis of Vzz holds 0.76 electrons, and the two across it 0.93 each on average. These counts move charge from anions to cations, so they compare only between sites with like neighbours, and to about 0.03 electron. In our tests an imbalance of under 0.2 electron followed the gradient poorly. In a few test crystals an s electron was worth about +3.6 mm/s of shift, and a p electron −0.4."]}, "run_times": {"this_property": ["r²SCAN single point with electric field gradients, 2 runs (40 atoms): 24 s (54 k-points) and 30 s (108 k-points) on 16 vCPUs (AMD EPYC).", "r²SCAN single point (40 atoms, 5×5×5 k-mesh): 47 s on 16 vCPUs (AMD EPYC).", "Together these used 27 vCPU-minutes."]}}